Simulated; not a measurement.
{"material": "amorphous Ge₃₇Sb₂₇S₃₆", "family": "infrared chalcogenide glasses", "design": {"base": "S", "second": "Sb", "second_percent": 27, "third": "Ge", "third_percent": 37, "fourth": null, "fourth_percent": 0}, "nominal_atomic_percent": {"Ge": 37.0, "S": 36.0, "Sb": 27.0}, "method": "One cell of this glass, which learned potentials quenched from the melt and DFT then relaxed. One cell's values scatter about the glass's. The melts were cooled under a load, which was chosen to bring six trial glasses near their measured densities. So fast a quench leaves more disorder than a real glass has, and the composition may really crystallise or unmix. VASP then calculated the cells in r²SCAN+rVV10 at one k-point, without spin. A cell counts as relaxed if no force is over 0.15 eV/Å. A learned potential proposes how the ions follow a strain or a field, and directions in which it slides are pinned. That can leave one cell's modulus a fifth too high. The moduli are Voigt's averages, an upper bound. Neighbours are counted within 0.4 Å of the sum of their covalent radii but not across four-membered rings, and their means are over the atoms. The mean bond length averages each kind of bond's median. The formation energy is from the elements' crystals and molecules, whose runs had their own cutoff and k-meshes, with no correction. The electrons' responses are plain r²SCAN's. The spectrum is of independent electrons on a finer mesh, with the empty bands raised by HSE06's shift. Tauc's line is fitted where α is 100,000 to 400,000 per cm. The index is at 1550 nm, from that spectrum alone. The index leaves out the defects' absorption, below the Tauc gap or under 0.25 eV in r²SCAN. A nearly gapless cell's index can be a fifth from the others'.", "check_against_measurements": {"summary": "Against measurements on chalcogenide films and glasses, this method's mean error, and its root-mean-square error in a change, were: density 3% low and 4% (32 cases, and 1 with no value); Young's modulus 14% low and 20% (32 cases); index 7% high and 11% (18 cases); dielectric constant κ 4% high and 24% (8 cases, and 2 with no value); Tauc gap 22% low and 29% (27 cases). Over amorphous materials of all sorts, they were 1% high and 2% for 50 bond lengths, and 1% high and 13% for 53 coordination numbers. Between like materials the Tauc gap did no better than predicting no change. There were too few cases to judge dielectric constant κ. No formation energy or thermal conductivity was compared.", "properties": {"density": {"bar": "met", "least_change_taken_as_resolved": "10%"}, "Young's modulus": {"bar": "missed, with an error in a change of 20%, against a bar of 13% and 44% for predicting no change", "least_change_taken_as_resolved": "22%"}, "refractive index": {"bar": "missed, with an error in a change of 11%, against a bar of 3.5% and 22% for predicting no change", "least_change_taken_as_resolved": "13%"}, "mean bond length": {"bar": "missed, with an error in a change of 2.7% among films, against a bar of 2% and 22% for predicting no change", "least_change_taken_as_resolved": "4%"}, "mean coordination number": {"bar": "missed, with an error in a change of 13% (15% among films), against a bar of 10% and 69% for predicting no change", "least_change_taken_as_resolved": "17%"}}, "failed": {"Tauc gap, between like materials": "an error in a change of 29%, against a bar of 9% and 24% for predicting no change"}}, "atoms_in_the_cell": {"Ge": 36, "S": 35, "Sb": 26}, "density_g_per_cm3": 4.552, "youngs_modulus_gpa": 32.682, "mean_coordination": 3.031, "mean_bond_length_angstrom": 2.509, "formation_energy_ev_per_atom": -0.068, "bulk_modulus_gpa": 24.496, "shear_modulus_gpa": 12.79, "failures": [], "structure_from_the_learned_potential": {"cubic_cell_side_angstrom": 13.541, "positions_angstrom": {"Ge": [[9.408, 2.779, 4.602], [10.425, 9.242, 8.386], [6.219, 9.073, 4.728], [10.306, 12.048, 1.987], [11.549, 3.038, 3.311], [4.211, 5.76, 11.86], [5.391, 12.784, 1.388], [2.911, 9.776, 4.257], [2.875, 7.802, 12.199], [2.242, 12.401, 9.137], [1.161, 11.678, 6.931], [0.081, 2.372, 6.155], [12.457, 6.933, 1.388], [8.892, 4.211, 12.459], [11.817, 0.07, 12.336], [9.605, 4.175, 8.17], [4.571, 0.207, 4.736], [9.181, 12.44, 8.939], [0.753, 6.72, 11.78], [13.345, 6.144, 5.069], [1.838, 12.026, 3.506], [12.214, 5.012, 8.758], [1.767, 6.121, 9.516], [9.367, 10.213, 3.458], [10.373, 7.185, 11.28], [12.145, 0.549, 7.113], [9.875, 6.746, 4.209], [9.269, 2.166, 0.491], [9.871, 0.885, 6.135], [12.35, 9.396, 3.823], [11.289, 0.148, 9.399], [9.482, 10.112, 6.056], [6.684, 1.431, 8.382], [4.801, 7.083, 4.518], [7.822, 4.296, 10.119], [13.28, 12.815, 2.282]], "S": [[11.38, 13.435, 3.437], [12.294, 11.045, 1.282], [1.845, 13.264, 5.404], [4.241, 13.128, 8.074], [8.957, 4.605, 5.899], [1.021, 0.829, 8.987], [6.132, 2.829, 10.167], [11.233, 1.785, 10.915], [7.35, 13.304, 10.04], [10.922, 5.074, 11.889], [12.338, 4.263, 6.463], [3.426, 13.451, 2.575], [6.162, 5.375, 4.017], [0.111, 2.389, 3.862], [9.732, 7.152, 9.079], [9.174, 10.414, 9.902], [6.591, 8.276, 11.445], [11.428, 2.712, 1.089], [11.594, 7.682, 5.601], [12.488, 12.221, 10.649], [0.391, 8.015, 2.773], [10.528, 8.459, 2.418], [4.894, 4.848, 7.459], [11.807, 5.398, 3.268], [12.446, 11.92, 6.639], [1.414, 9.617, 6.013], [0.86, 3.977, 9.39], [5.454, 0.648, 13.197], [7.794, 8.547, 6.22], [7.267, 9.59, 2.801], [3.859, 2.509, 4.776], [0.032, 7.064, 8.177], [9.092, 1.907, 8.099], [4.83, 10.723, 5.337], [1.853, 12.545, 13.085]], "Sb": [[0.522, 4.756, 0.027], [4.954, 8.429, 8.242], [2.055, 4.966, 2.499], [2.239, 2.574, 7.795], [4.074, 3.131, 1.384], [2.836, 3.482, 12.289], [5.651, 10.317, 0.33], [7.198, 13.382, 3.226], [9.328, 13.102, 13.241], [8.115, 12.41, 6.459], [7.574, 2.584, 2.603], [13.053, 9.33, 9.123], [6.023, 6.353, 10.013], [3.477, 0.121, 11.648], [5.962, 11.524, 8.763], [5.892, 3.505, 5.639], [8.347, 5.907, 0.942], [2.885, 9.294, 10.019], [0.385, 0.913, 0.253], [8.567, 8.301, 12.907], [12.496, 8.671, 11.865], [5.568, 5.47, 0.561], [2.921, 9.514, 0.74], [4.678, 11.103, 11.298], [3.823, 7.145, 2.069], [3.285, 6.593, 6.726]]}}, "structure_relaxed_by_dft": {"cubic_cell_side_angstrom": 13.605, "positions_angstrom": {"Ge": [[9.424, 2.766, 4.671], [10.337, 9.257, 8.521], [6.183, 9.102, 4.677], [10.376, 12.004, 1.802], [11.583, 3.087, 3.394], [4.459, 5.801, 11.721], [5.365, 12.726, 1.497], [2.945, 9.884, 4.241], [3.047, 7.8, 12.151], [2.299, 12.543, 9.161], [1.223, 11.78, 6.982], [0.031, 2.437, 6.288], [12.608, 7.143, 1.46], [9.027, 4.087, 12.561], [12.039, 0.194, 12.34], [9.647, 4.114, 8.268], [4.269, 0.452, 4.887], [9.203, 12.455, 9.174], [0.884, 6.726, 11.77], [13.431, 6.215, 5.001], [1.848, 12.108, 3.472], [12.245, 5.031, 8.876], [1.711, 6.255, 9.428], [8.792, 11.074, 3.528], [10.492, 7.179, 11.488], [12.158, 0.57, 7.181], [9.939, 6.797, 4.056], [9.484, 2.108, 0.522], [9.881, 0.87, 6.213], [12.237, 9.42, 3.916], [11.317, 0.153, 9.469], [9.571, 9.977, 5.982], [6.699, 1.413, 8.425], [4.661, 7.137, 4.527], [7.945, 4.254, 10.301], [13.329, 12.818, 2.237]], "S": [[11.412, 13.426, 3.307], [12.395, 11.022, 1.224], [1.817, 13.396, 5.388], [4.244, 13.296, 8.038], [8.929, 4.56, 5.973], [1.077, 0.897, 9.164], [6.169, 2.871, 10.144], [11.426, 1.882, 10.904], [7.297, 13.329, 10.066], [11.043, 5.109, 12.175], [12.372, 4.314, 6.552], [3.409, 13.593, 2.559], [6.108, 5.432, 4.066], [0.016, 2.347, 3.995], [9.817, 7.142, 9.303], [9.19, 10.434, 10.149], [6.731, 8.222, 11.618], [11.608, 2.731, 1.169], [11.616, 7.658, 5.58], [12.654, 12.343, 10.689], [0.43, 8.08, 3.046], [10.716, 8.349, 2.278], [4.842, 4.969, 7.53], [11.852, 5.387, 3.266], [12.572, 12.015, 6.695], [1.459, 9.746, 6.032], [0.969, 4.033, 9.442], [5.544, 0.572, 13.394], [7.615, 8.71, 6.349], [7.331, 9.411, 2.755], [3.588, 2.745, 4.738], [13.483, 7.146, 8.21], [9.142, 1.866, 8.179], [4.903, 10.914, 5.114], [1.946, 12.582, 13.088]], "Sb": [[0.662, 4.479, 13.151], [4.71, 8.696, 8.39], [1.812, 4.818, 2.212], [2.269, 2.583, 7.869], [4.078, 3.168, 1.253], [3.139, 3.446, 12.077], [5.687, 10.265, 0.384], [7.127, 13.354, 3.412], [9.561, 13.218, 13.148], [8.312, 12.328, 6.635], [7.729, 2.427, 2.555], [12.988, 9.411, 9.224], [6.363, 6.432, 9.934], [3.694, 0.041, 11.713], [5.878, 11.485, 8.504], [5.706, 3.6, 5.659], [8.375, 5.74, 1.02], [2.765, 9.626, 10.249], [0.538, 0.891, 0.278], [8.643, 8.211, 13.135], [12.673, 8.646, 11.962], [5.571, 5.549, 0.534], [2.952, 9.402, 0.704], [4.936, 11.085, 11.289], [3.633, 7.02, 2.063], [3.2, 6.73, 6.865]]}}, "run_times": ["melt and quench on a learned NEP in LAMMPS, and an anneal on PET-MAD-S 1.6, 6 runs (97 to 103 atoms): 1,452 to 1,551 s each on 4 vCPUs (AMD EPYC).", "r²SCAN+rVV10 relaxation in VASP, 6 runs (97 to 103 atoms): 533 to 1,646 s each on 16 vCPUs (AMD EPYC, Intel Xeon).", "r²SCAN response to a field in VASP, 3 runs (97 to 103 atoms): 1,510 to 6,209 s each on 16 vCPUs (AMD EPYC, Intel Xeon).", "r²SCAN+rVV10 elastic constants in VASP, 6 runs (97 to 103 atoms): 759 to 1,721 s each on 16 vCPUs (AMD EPYC, Intel Xeon).", "HSE06 levels in VASP, 4 runs (97 to 103 atoms): 152 to 240 s each on 16 vCPUs (AMD EPYC, Intel Xeon).", "r²SCAN optical spectrum in VASP, 4 runs (97 to 103 atoms): 553 to 773 s each on 16 vCPUs (AMD EPYC).", "r²SCAN+rVV10 force constants in VASP, 2 runs (97 to 103 atoms): 364 to 569 s each on 16 vCPUs (AMD EPYC, Intel Xeon).", "r²SCAN response to a field in VASP, with no result: 98 s on 16 vCPUs (AMD EPYC)."]}